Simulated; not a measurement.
{"formula": "BiZn2O2(PO4)", "space_group": "Pnma", "property": "electric field gradients and quadrupole couplings", "method": {"name": "r²SCAN", "program": "dft", "known_error": "In our tests on 74 crystals, 83 quadrupole couplings of various elements lay typically 10% from the measured ones, and within 25% four times in five, though small ones can be far off."}, "notes": ["The gradients are for atoms at rest. Vzz is the tensor's principal value of largest size. A coupling is the size of eQVzz/h, for the isotope's tabulated quadrupole moment Q (Stone, IAEA, INDC(NDS)-0833, 2021, and for Bi arXiv:2503.19488). A site's number counts its element's sites in the structure's order. The gradients are calculated with harder PAW data than usual, which can change the gradients at elements other than Bi by about a tenth.", "Spin–orbit coupling is left out, which can move the gradients at and beside Bi. In our tests it moved some heavy elements' by next to nothing, and Bi's in Bi₂Se₃ by over half.", "The remaining notes are on the crystal's structure and ground state.", "With spin–orbit coupling a gap in r²SCAN is usually too narrow, so it needn't be nearer the real one than the gap without."], "caution": "The crystal's structure or ground state is in some doubt; see the notes after the results.", "structure": {"cell": {"a": 11.909, "b": 5.282, "c": 7.805}, "sites": [["Bi", "4c", 0.0994, 0.25, 0.0137], ["Zn", "4c", 0.3983, 0.25, 0.1938], ["Zn", "4c", 0.4083, 0.25, 0.7996], ["P", "4c", 0.1984, 0.25, 0.4744], ["O", "4c", 0.2449, 0.25, 0.2907], ["O", "4c", 0.293, 0.25, 0.6062], ["O", "8d", 0.0057, 0.5027, 0.8277], ["O", "8d", 0.1259, 0.0067, 0.494]], "relaxed_in": "r²SCAN", "starting_structure": "a calculated one from the Materials Project"}, "values": {"sites": {"Bi": {"Vzz_1e21_V_per_m2": -45.4, "asymmetry": 0.24, "Vzz_axis": "at 44° to its shortest bond (to O)", "isotope": "209Bi", "quadrupole_coupling_size_MHz": 463, "highest_NQR_line_MHz": 76.8}, "Zn1": {"Vzz_1e21_V_per_m2": 4.97, "asymmetry": 0.43, "isotope": "67Zn", "quadrupole_coupling_size_MHz": 14.7, "highest_NQR_line_MHz": 4.26}, "Zn2": {"Vzz_1e21_V_per_m2": 7.42, "asymmetry": 0.18, "isotope": "67Zn", "quadrupole_coupling_size_MHz": 21.9, "highest_NQR_line_MHz": 6.53}, "P": {"Vzz_1e21_V_per_m2": -0.74, "asymmetry": 0.6}, "O1": {"Vzz_1e21_V_per_m2": 8.94, "asymmetry": 0.58, "isotope": "17O", "quadrupole_coupling_size_MHz": 5.54, "highest_NQR_line_MHz": 1.57}, "O2": {"Vzz_1e21_V_per_m2": 9.87, "asymmetry": 0.07, "isotope": "17O", "quadrupole_coupling_size_MHz": 6.11, "highest_NQR_line_MHz": 1.83}, "O3": {"Vzz_1e21_V_per_m2": 2.7, "asymmetry": 0.52, "isotope": "17O", "quadrupole_coupling_size_MHz": 1.67, "highest_NQR_line_MHz": 0.478}, "O4": {"Vzz_1e21_V_per_m2": 9.56, "asymmetry": 0.49, "isotope": "17O", "quadrupole_coupling_size_MHz": 5.92, "highest_NQR_line_MHz": 1.7}}}, "ground_state": {"method": "r²SCAN", "program": "dft", "energy_above_hull_meV_per_atom": 11, "magnetic_order": "none"}, "notes_on_the_results": {"notes": ["By Löwdin's projections, Bi's p orbital along the axis of Vzz holds 0.68 electrons, and the two across it 0.52 each on average. These counts move charge from anions to cations, so they compare only between sites with like neighbours, and to about 0.03 electron. In our tests an imbalance of under 0.2 electron followed the gradient poorly.", "The remaining notes are on the crystal's structure and ground state.", "The ground state's band edges weren't searched for again with spin–orbit coupling, so its gap with that may be too wide.", "Without spin–orbit coupling, a wide gap in r²SCAN of an oxide of Bi is typically within about 10% of the measured edge of absorption."]}, "run_times": {"this_property": ["r²SCAN single point with electric field gradients (40 atoms, 96 k-points, 800 eV cutoff): 50 s on 16 vCPUs (AMD EPYC).", "r²SCAN single point (40 atoms, 96 k-points): 24 s on 16 vCPUs (AMD EPYC).", "Together these used 20 vCPU-minutes."]}}